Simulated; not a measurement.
{"formula": "Rb2Er2TeS6", "space_group": "C2/m", "property": "band gap", "method": {"name": "HSE06, without phonons or spin–orbit coupling", "program": "our DFT code", "known_error": "In our tests on six semiconductors with 4f electrons in the core, HSE06's gap was narrower than the measured one, mostly an edge of absorption, by 0.35 eV on average and by up to 0.6."}, "notes": ["HSE06's band edges were sought on its k-mesh, at points where the ground state's bands lie at or near their edges, and where its own levels pointed to a narrower gap. So a place that symmetry doesn't fix is usually taken from those bands, and is only rough.", "Real 4f levels can lie within the gap, and absorb light below it.", "The gap with spin–orbit coupling isn't calculated, since our PAW files with 4f electrons in the core are only scalar-relativistic.", "Spin–orbit coupling, which is left out, may narrow this gap.", "Coordinates of k are in the reciprocal axes of the conventional cell.", "The remaining notes are on the crystal's structure and ground state.", "Er is calculated as trivalent, with its 4f electrons held in the core, so their moment and levels are left out. Its PAW file is pslibrary's, regenerated with an added f projector that was set by agreement with VASP."], "structure": {"cell": {"a": 6.812, "b": 11.761, "c": 8.097, "beta": 106.42}, "sites": [["Rb", "4g", 0, 0.1681, 0], ["Er", "4h", 0, 0.3334, 0.5], ["Te", "2c", 0, 0, 0.5], ["S", "4i", 0.2644, 0, 0.3111], ["S", "8j", 0.2278, 0.164, 0.6887]], "relaxed_in": "r²SCAN+rVV10", "starting_structure": "a calculated one from the Alexandria database"}, "values": {"band_gap_eV": 3.13, "gap_type": "indirect, but nearly direct", "valence_top_at": "near k = (0, 0.44, 0)", "conduction_bottom_at": "zone-boundary point k = (0, 1, 0.5)", "least_direct_gap_eV": 3.15, "least_direct_gap_at": "near k = (0.08, 0.41, −0.02)", "band_gap_with_spin_orbit_eV": null}, "ground_state": {"method": "r²SCAN+rVV10", "program": "our DFT code", "energy_above_hull_meV_per_atom": 13, "band_gap_eV": 2.7, "magnetic_order_without_4f_moments": "none"}, "run_times": {"this_property": ["Our DFT code, HSE06 single point with band energies (11 atoms, 30 k-points, bands at 7 k-points): 2.1 min on 16 vCPUs (Intel Xeon)."]}}